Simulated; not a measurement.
{"fragment": "Ni(dmap)2", "formula": "NiC10H24N2O2", "covered_by": "Al*, 20 in the cell, or 12.2 a nm²", "abbreviations": {"dmap": "1-dimethylamino-2-propoxide, C5H12NO"}, "face": "NiAl(110)", "about": "Part of a network of reactions for the thermal atomic layer deposition of NiAl on itself. The slab was cut from the crystal at rev-vdW-DF2's lattice (a = 2.881 Å), and is 6.2 Å thick, with its lowest 50% of atoms held and Al and Ni outermost. In rev-vdW-DF2 it had the lowest surface energy of 8 endings of 5 low-index faces that aren't polar, each in its smallest cell, at chemical potentials midway between those of the film's equilibria with its two neighbouring solids. In rev-vdW-DF2's tests of this slab with Cl, CO and an adatom, a finer k-mesh than the energies' moved an energy of adsorption by up to 0.02 eV (1.2%), a wider cell (where the site was the same) by 0.01 eV (1.1%), and more held layers by 0.04 eV (2.9%), where the percentages are of those energies' mean size.", "method": "Plane-wave PAW DFT in our DFT code. rev-vdW-DF2 made the structures and vibrations, from starts that learned potentials proposed, and r²SCAN+rVV10, optB88-vdW and RPBE are single points on those structures. optB88-vdW is close kin to rev-vdW-DF2, so their agreement shows little. RPBE has no dispersion, so it binds large fragments too weakly, to the slab and to each other. A star marks what is adsorbed. Energies are electronic, with no zero-point energy unless they say so. PET-MAD ran with D3 dispersion. The slab is Al56Ni56, with its lowest 56 atoms held, in a cell of 1.64 nm² by 30 Å, with a dipole correction. Its k-mesh is 2×2 shifted for structures and 3×3 for energies, which are extrapolated from a Gaussian smearing of 0.2 eV. Each energy had a search for lower electronic states. rev-vdW-DF2's also tested for a magnet, and the other methods have spin only where it found one. In a bond or a structure the slab's atoms are marked (s) and the layer's (l), and z is from the slab's highest atom under the layer alone. Atoms count as bonded within 1.22 times the sum of their covalent radii plus 0.1 Å, and hollows of different stacking aren't told apart. Wavenumbers are with the slab held still, so by the reduced mass the stretch of a bond to one of its atoms is too low, by up to about half where that atom is much the lighter. The layer is held still too, so the stretch of a heavy atom's bond to one of its light atoms can be several times too low. The layer serves as the surface. Its atoms stay near their places in the lowest arrangement found in which all touch the slab, and none of the slab's moves by over about 1.8 Å. Each energy is taken against that layer alone. Whatever the equation names is added to the whole layer. Whether such a layer would form, or last at a process's temperature, isn't tested here.", "the_layer_alone_in_rev-vdW-DF2": {"copies_by_their_bonds": {"Al to 1 Al and 2 Ni": 10, "Al to 2 Al and 1 Ni": 6, "Al to 2 Al and 2 Ni": 4}, "contacts_of_bonding_length_between_copies": {"Al–Al": 47}}, "known_errors": ["Against 9 binding energies of H, O and small molecules on Ru, Rh and Ir, derived from measurements, the mean absolute error was 0.33 eV (29% of the mean size) in rev-vdW-DF2, 0.49 (43%) in r²SCAN+rVV10, 0.33 (29%) in optB88-vdW and 0.29 (25%) in RPBE. In rev-vdW-DF2, all of them were too strong. RPBE's error is mostly that of NH₃ and two alkanes, which it binds too weakly or not at all. In rev-vdW-DF2, 7 differences between them of over 0.2 eV (0.61 on average) were 25% off, and 100% had the right sign. So rev-vdW-DF2 missed our pass mark (0.2 eV and 25%, with differences under 50% off and 85% right in sign). Trends between faces are barely tested. No measured case had a halogen, a precursor or a large ligand, or was on Mo or a compound.", "In all 26 whole reactions that were checked against tabulated enthalpies (of metal halides, carbonyls and RuO₄), all four methods put the way from the gaseous precursor to the film too far uphill, by a mean 1.6 to 1.9 eV a molecule (47% to 57% of the mean size). Their spread doesn't show this error, and how it's shared among the steps is unknown.", "That check is of clean faces. Among spectators only two values were checked, water's binding among O on Ru and CO's barrier to burning among O on Rh (with 0.44 of a layer, against the measured 0.5), and the mean absolute error was 0.18 eV (20% of the mean size) in rev-vdW-DF2, 0.33 (37%) in r²SCAN+rVV10, 0.18 (21%) in optB88-vdW and 0.27 (30%) in RPBE. These are too few for a pass.", "A lower arrangement may exist. A fragment that is no step's reactant has seldom had such a start.", "Of 161 random states and tops on covered faces, a search twice as long from another seed found one lower by over 0.1 eV for 29 (18%), by 1.12 eV at most, and only a higher one for 25. It found one for 1 of the 2 that had none.", "In 14 random cases with no spin in the narrower cells, VASP's r²SCAN+rVV10 gave the saddles' heights over their two ends within 0.008 eV of this program's on average (1.0% of their mean size), and 0.04 eV at worst."], "search": "The learned potential PET-MAD relaxed 112 starts, and then 96 changes to the lowest. The starts brought the free molecule down onto the layer, so a lower form may lie behind a barrier. Another learned potential relaxed the lowest again, with more starts. DFT relaxed 5 of the proposed structures. The given state is from one that was taken from the path of a step.", "reaction": "Ni(dmap)2(g) → Ni(dmap)2*", "its_energy_eV": {"covered": {"rev-vdW-DF2": -2.31, "r²SCAN+rVV10": -2.8, "optB88-vdW": -2.57, "RPBE": -0.55, "range": "2.25 eV, 109% of their mean size (0.49 eV without RPBE)", "signs": "agree"}, "clean": {"rev-vdW-DF2": -2.03, "r²SCAN+rVV10": -2.5, "optB88-vdW": -2.34, "RPBE": -0.29}}, "rise_from_the_clean_face_eV": {"rev-vdW-DF2": -0.28, "r²SCAN+rVV10": -0.3, "optB88-vdW": -0.23, "RPBE": -0.26, "range": "0.07 eV, 26% of their mean size (0.07 eV without RPBE)", "signs": "agree"}, "in_rev-vdW-DF2": {"bonded": "O to 1 Al (×2)", "bonded_on_the_clean_face": "O to 1 Al (×2)", "bonds_to_the_slab_Å": {"O8–Al(l)": [1.83], "O27–Al(l)": [1.8]}, "own_bonds_Å": {"C2–C6": 1.52, "Ni1–O8": 2.05, "C6–O8": 1.43, "C6–C9": 1.52, "Ni1–N12": 2.08, "C9–N12": 1.5, "N12–C13": 1.48, "N12–C17": 1.48, "C21–C25": 1.52, "Ni1–O27": 1.99, "C25–O27": 1.43, "C25–C28": 1.52, "Ni1–N31": 2.16, "C28–N31": 1.49, "N31–C32": 1.48, "N31–C36": 1.48}, "bader_charge_e": -0.95, "bader_charges_e": {"Ni1": 0.69, "C2": 0.02, "C6": 0.5, "O8": -1.3, "C9": 0.28, "N12": -0.93, "C13": 0.31, "C17": 0.29, "C21": 0.01, "C25": 0.49, "O27": -1.32, "C28": 0.28, "N31": -0.93, "C32": 0.3, "C36": 0.31}, "work_function_eV": {"the_layer_alone": 4.48, "with_it": 2.97}, "moment_of_the_cell_μB": 1.07, "structure_Å": "Ni1 0.00 0.00 4.77; C2 -3.12 -0.23 5.75; H3 -2.35 0.40 6.22; H4 -3.70 -0.75 6.53; H5 -3.79 0.44 5.19; C6 -2.49 -1.24 4.79; H7 -3.32 -1.79 4.29; O8 -1.72 -0.56 3.79; C9 -1.59 -2.29 5.41; H10 -2.10 -2.85 6.21; H11 -1.33 -3.01 4.61; N12 -0.30 -1.72 5.91; C13 -0.39 -1.51 7.37; H14 -1.14 -0.75 7.61; H15 0.58 -1.20 7.76; H16 -0.68 -2.46 7.87; C17 0.79 -2.70 5.67; H18 0.90 -2.88 4.59; H19 0.57 -3.66 6.17; H20 1.74 -2.30 6.05; C21 -0.98 3.17 4.88; H22 -1.35 2.38 5.56; H23 -1.77 3.35 4.13; H24 -0.81 4.10 5.44; C25 0.30 2.72 4.17; H26 0.59 3.51 3.44; O27 0.05 1.50 3.47; C28 1.51 2.47 5.06; H29 2.37 2.31 4.38; H30 1.75 3.35 5.69; N31 1.37 1.24 5.89; C32 2.68 0.58 6.01; H33 2.60 -0.29 6.67; H34 3.02 0.25 5.02; H35 3.44 1.27 6.44; C36 0.91 1.64 7.24; H37 1.62 2.36 7.69; H38 0.85 0.76 7.90; H39 -0.08 2.11 7.19; Al(l) -2.10 -0.53 2.00; Al(l) 0.67 0.90 1.89"}, "run_times": ["a search for a fragment's layers with the learned potential PET-MAD (146 atoms): 3,855 s on 16 vCPUs (AMD EPYC).", "anneals by molecular dynamics, and relaxations with a learned potential, and not DFT (132 atoms): 59 s on one shared H100.", "relaxations with a learned potential, and not DFT, 2 runs (132 to 171 atoms): 1 to 52 s each on one shared H100.", "rev-vdW-DF2 relaxation of a slab in our DFT code, 9 runs (132 to 171 atoms): 71 to 1,594 s each on 16 vCPUs (AMD EPYC, Intel Xeon).", "rev-vdW-DF2 single point on a slab in our DFT code, with a search for lower electronic states, 3 runs (132 atoms): 63 to 718 s each on 16 vCPUs (AMD EPYC).", "a search for a fragment's poses with the learned potential PET-MAD (171 atoms): 2,351 s on 16 vCPUs (Intel Xeon).", "r²SCAN+rVV10 single point on a slab in our DFT code, with a search for lower electronic states (132 atoms): 333 s on 16 vCPUs (AMD EPYC).", "optB88-vdW single point on a slab in our DFT code, with a search for lower electronic states (132 atoms): 113 s on 16 vCPUs (AMD EPYC).", "RPBE single point on a slab in our DFT code, with a search for lower electronic states (132 atoms): 100 s on 16 vCPUs (AMD EPYC).", "rev-vdW-DF2 single point on a slab in our DFT code, with a search for lower electronic states (171 atoms): 325 s on 32 vCPUs (AMD EPYC).", "rev-vdW-DF2 force constants of an adsorbate by finite differences in our DFT code, 7 runs (171 atoms): 1,570 to 5,872 s each on 16 vCPUs (AMD EPYC, Intel Xeon).", "r²SCAN+rVV10 single point on a slab in our DFT code, with a search for lower electronic states (171 atoms): 397 s on 32 vCPUs (AMD EPYC).", "optB88-vdW single point on a slab in our DFT code, with a search for lower electronic states (171 atoms): 307 s on 32 vCPUs (AMD EPYC).", "RPBE single point on a slab in our DFT code, with a search for lower electronic states (171 atoms): 330 s on 32 vCPUs (AMD EPYC)."]}